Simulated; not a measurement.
{"formula": "Bi11Co2O20", "space_group": "P1", "property": "effective masses", "method": {"name": "r²SCAN+U without spin–orbit coupling or phonons, as the bare bands' conductivity masses, averaged over each edge's carriers at 300 K", "program": "The DFT code and BoltzTraP2 26.3.1"}, "notes": ["A carrier's mass is the harmonic mean over directions.", "The distance to the next band is the least at one k-point, among the states within 0.1 eV of the edge.", "A density-of-states mass is that of one band with both spins which would hold as many carriers.", "The moments are held in their order, which a real crystal may have lost at 300 K. Another order, even of nearly the same energy, can halve or double a heavy mass.", "These masses can depend strongly on the U, and with the same U two codes differed by a quarter in one of our tests. Real carriers in such a crystal may hop as small polarons, which are left out.", "The remaining notes are on the crystal's structure and ground state.", "In our tests on oxides, the gap in r²SCAN with a U missed measured ones by 0.5 eV on average, and was about as often too wide as too narrow.", "r²SCAN+U can choose the wrong magnetic order, or give one to a crystal that really has none."], "caution": "Some of these results are doubtful; see the notes after them.", "structure": {"cell": {"a": 8.599, "b": 8.832, "c": 8.869, "alpha": 109.26, "beta": 108.6, "gamma": 108.86}, "sites": [["Bi", "1a", 0, 0, 0], ["Bi", "1a", 0.001, 0.5574, 0.8665], ["Bi", "1a", 0.2909, 0.1814, 0.5042], ["Bi", "1a", 0.321, 0.3526, 0.9574], ["Bi", "1a", 0.3419, 0.7042, 0.3538], ["Bi", "1a", 0.466, 0.011, 0.1563], ["Bi", "1a", 0.4891, 0.6885, 0.7903], ["Bi", "1a", 0.6467, 0.499, 0.4553], ["Bi", "1a", 0.8137, 0.667, 0.1707], ["Bi", "1a", 0.8443, 0.0574, 0.5354], ["Bi", "1a", 0.9481, 0.3403, 0.2985], ["Co", "1a", 0.1785, 0.875, 0.6562], ["Co", "1a", 0.6375, 0.1008, 0.8112], ["O", "1a", 0.0077, 0.9162, 0.7085], ["O", "1a", 0.0381, 0.0957, 0.2856], ["O", "1a", 0.1365, 0.861, 0.4382], ["O", "1a", 0.1486, 0.2585, 0.6655], ["O", "1a", 0.162, 0.8579, 0.0509], ["O", "1a", 0.1785, 0.6751, 0.6553], ["O", "1a", 0.2599, 0.5769, 0.0152], ["O", "1a", 0.4, 0.471, 0.5408], ["O", "1a", 0.4183, 0.227, 0.2751], ["O", "1a", 0.4157, 0.0787, 0.8014], ["O", "1a", 0.5008, 0.9528, 0.3741], ["O", "1a", 0.528, 0.6014, 0.2966], ["O", "1a", 0.5366, 0.4846, 0.9178], ["O", "1a", 0.5577, 0.8488, 0.6485], ["O", "1a", 0.7544, 0.4567, 0.2574], ["O", "1a", 0.7657, 0.1072, 0.0315], ["O", "1a", 0.7872, 0.2266, 0.4068], ["O", "1a", 0.7868, 0.7397, 0.8993], ["O", "1a", 0.8269, 0.2125, 0.76], ["O", "1a", 0.942, 0.5297, 0.071]], "relaxed_in": "r²SCAN+U (U = 2.3 eV on Co)", "starting_structure": "a calculated one from the Alexandria database"}, "values": {"electron_mass_mₑ": 7.5, "electron_masses_by_direction_mₑ": {"at 16° from b": 5.3, "at 17° from c": 7.9, "at 16° from the normal to the bc plane": 12}, "electron_density_of_states_mass_mₑ": 2.9, "effective_density_of_conduction_states_at_300_K_per_cm3": 1.3e+20, "conduction_bottom_at": "Γ", "distance_to_the_next_conduction_band_of_its_spin_eV": 0.07, "distance_to_the_conduction_bottom_of_the_other_spin_eV": 0.17, "hole_mass_mₑ": 1.7, "hole_masses_by_direction_mₑ": {"at 8° from [10−1]": 1.1, "at 7° from [1−11]": 1.8, "at 15° from [111]": 3.0}, "hole_density_of_states_mass_mₑ": 1.0, "effective_density_of_valence_states_at_300_K_per_cm3": 2.7e+19, "valence_top_at": "Γ", "distance_to_the_next_valence_band_of_its_spin_eV": 0.07, "distance_to_the_valence_top_of_the_other_spin_eV": 0.07}, "ground_state": {"method": "r²SCAN+U", "program": "dft", "energy_above_hull_meV_per_atom": 53, "magnetic_order": "ferrimagnetic", "kind_of_order_is_decided_in_this_method": false}, "notes_on_the_results": {"notes": ["The remaining notes are on the crystal's structure and ground state.", "The magnetic order is undecided, since the lowest states are too close to rank with confidence.", "The gap depends on the order: in r²SCAN+U and on the same k-points, another state, with opposed spins and no net moment, has a gap that is 0.08 eV wider."], "on_the_method": {"known_error": "We have no test on magnets or on bands as narrow as its electrons', whose masses depend strongly on the functional and the U, and whose real carriers often hop as small polarons."}}, "run_times": {"this_property": ["r²SCAN+U single point with band energies, 5 runs (33 atoms, 96 k-points, spin-polarised): from 3.1 min (bands at 62 k-points) to 9.5 min (bands at 320 k-points) on 16 vCPUs (AMD EPYC), summing to 31 min.", "BoltzTraP2, band interpolation and Boltzmann transport (33 atoms, 13 bands, 371 irreducible k-points): 7 s on 4 vCPUs (AMD EPYC).", "Together these used 8.3 vCPU-hours."]}}